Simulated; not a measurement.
{"formula": "Cu2TiSn", "space_group": "P6_3/mmc", "property": "electric field gradients and quadrupole couplings", "method": {"name": "r²SCAN", "program": "dft", "known_error": "In our tests on 74 crystals, 83 quadrupole couplings of various elements lay typically 10% from the measured ones, and within 25% four times in five, though small ones can be far off."}, "notes": ["The gradients are for atoms at rest. Vzz is the tensor's principal value of largest size. A coupling is the size of eQVzz/h, for the isotope's tabulated quadrupole moment Q (Stone, IAEA, INDC(NDS)-0833, 2021).", "Spin–orbit coupling is left out, which can move the gradients at and beside Sn. In our tests it moved some heavy elements' by next to nothing, and Bi's in Bi₂Se₃ by over half."], "caution": "Some of these results are doubtful; see the notes after them.", "values": {"sites": {"Cu": {"Vzz_1e21_V_per_m2": -1.8, "asymmetry": 0.0, "Vzz_axis": "along c (towards a neighbouring Cu)", "isotope": "63Cu", "quadrupole_coupling_size_MHz": 9.55, "highest_NQR_line_MHz": 4.78}, "Ti": {"Vzz_1e21_V_per_m2": 0.11, "asymmetry": 0.0, "isotope": "49Ti", "quadrupole_coupling_size_MHz": 0.67, "highest_NQR_line_MHz": 0.144}, "Sn": {"Vzz_1e21_V_per_m2": 4.61, "asymmetry": 0.0}}}, "structure": {"cell": {"a": 4.228, "c": 8.053}, "sites": [["Cu", "4f", "1/3", "2/3", 0.6018], ["Ti", "2c", "1/3", "2/3", 0.25], ["Sn", "2a", 0, 0, 0]], "relaxed_in": "r²SCAN", "starting_structure": "a calculated one from the Alexandria database"}, "ground_state": {"method": "r²SCAN", "program": "dft", "energy_above_hull_meV_per_atom": 69, "magnetic_order": "none"}, "notes_on_the_results": {"notes": ["By Löwdin's projections, Cu's d orbitals hold 9.71 electrons, and dxy + dx²−y² − (dxz + dyz)/2 − dz² is 0.00, with z along the axis of Vzz. These counts move charge from anions to cations, so they compare only between sites with like neighbours, and to about 0.03 electron. A positive imbalance makes Vzz more positive, but uneven p orbitals, which aren't counted, often outweigh it.", "At Ti and Sn, a coarser mesh of k-points may change the gradient by up to a quarter, or by 0.04 × 10²¹ V/m² where it is small."]}, "run_times": {"this_property": ["r²SCAN single point with electric field gradients (8 atoms, 3,610 k-points): 30 s on 16 vCPUs (Intel Xeon).", "r²SCAN single point with electric field gradients (8 atoms, 1,800 k-points): 45 s on 4 vCPUs (Intel Xeon).", "r²SCAN single point (8 atoms, 864 k-points): 36 s on 4 vCPUs (Intel Xeon).", "Together these used 13 vCPU-minutes."]}}